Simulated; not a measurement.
{"formula": "MgIn5Sn2", "space_group": "Pbam", "property": "optical response and colour of a metal", "method": {"name": "r²SCAN", "program": "dft", "known_error": "In our tests on 21 metals, its reflectance near 633 nm missed the measured one by 4 percentage points in the median, but by 19 to 28 in copper, TiN and AuAl₂, and in an earlier test by 38 in VN."}, "notes": ["The spectrum is that of independent particles, without local fields or spin–orbit coupling. The free electrons' damping isn't calculated, but taken as 0.1 eV. The transitions between bands are smeared by 0.1 eV, and their lifetimes, which would smooth peaks and dips, are left out.", "A reflectance is a flat surface's at normal incidence, and the colour is that of its mirror reflection in daylight. They and ε are means over polarisations. The film is free-standing and has that mean ε, and the sunlight is AM1.5G. The sphere is far smaller than the wavelength, and a value for a range is a mean over photon energy.", "The lowest plasmon is taken as the first energy at which ε₁ rises through zero with an ε₂ under 2, or under 5 if that zero is sharp. The strongest peak of energy loss can lie far higher. Over 8 eV ε₁ often grazes zero, so the plasmon can be many eV wide, and another zero could have counted. Its energy hasn't been tested against measurement.", "The remaining notes are on the crystal's structure and ground state.", "r²SCAN puts grey tin, the reference for Sn, about 0.1 eV per atom too far below white tin, the metal (against the real difference in Mehl et al., arXiv:2010.07168). So a metal's formation energy can be about 0.1 eV too high for each Sn atom, as our fit to measured intermetallics also finds, with a wide scatter. That changes its energy above the hull only where elemental Sn is a competing phase."], "structure": {"cell": {"a": 6.792, "b": 13.741, "c": 4.396}, "sites": [["Mg", "2a", 0, 0, 0], ["In", "2c", 0, 0.5, 0], ["In", "4g", 0.0125, 0.2452, 0], ["In", "4h", 0.2391, 0.624, 0.5], ["Sn", "4h", 0.2381, 0.8779, 0.5]], "relaxed_in": "r²SCAN", "starting_structure": "a calculated one from the Alexandria database"}, "values": {"unscreened_plasma_energy_of_free_electrons_eV": 7.5, "least_unscreened_plasma_energy_over_polarisations_eV": 7.13, "polarisation_of_plasmon_and_onset": "none, as they are those of the mean ε", "lowest_plasmon_eV": 11.7, "interband_onset_eV": null, "reflectance_percent": {"450 nm": 88, "550 nm": 87, "633 nm": 88, "650 nm": 88}, "permittivity_at_633_nm": {"ε1": -40, "ε2": 19}, "interband_ε2": {"0.5 eV": 193, "0.75 eV": 104, "1 eV": 71, "1.25 eV": 51, "1.5 eV": 34, "2 eV": 17, "3 eV": 5.7, "5 eV": 1.2}, "plasmonic_quality_−ε1/ε2_at_633_nm": 2.1, "colour_CIELAB": {"L*": 95, "a*": 0, "b*": 0, "C*": 0}, "sunlight_absorbed_by_an_opaque_piece_percent": 11, "daylight_through_a_10_nm_film_percent": 13, "width_of_hyperbolic_range_eV": 0.0, "absorption_of_a_small_sphere_in_water_um2_per_um3": {"400 to 700 nm": 4.1, "700 to 1350 nm": 1.0}, "mean_interband_ε2_from_800_to_2500_nm": 80}, "ground_state": {"method": "r²SCAN", "program": "dft", "energy_above_hull_meV_per_atom": 88, "magnetic_order": "none"}, "notes_on_the_results": {"notes": ["The free electrons' plasma energy is 7.50 eV (7.8 along a, 7.5 along b and 7.1 along c). With the transitions between bands, the lowest plasmon lies at 11.70 eV, where the mean ε₁ rises through zero and ε₂, with the free electrons' part, is 0.10.", "The mean ε₂ of the transitions between bands is already over 1 at 0.3 eV, the lowest energy that is looked at, so no onset is given. A clear window, in which it stays under 1 just above the plasmon, is looked for only where the plasmon lies under 5 eV.", "At 633 nm, depending on the polarisation, it reflects 90% along a, 89% along b and 84% along c, a contrast of 6 points.", "The absorption of a small sphere of it in water has no strong, clear peak between 0.5 and 5 eV, but rises to 65 μm² per μm³ by 5 eV. The sphere's plasmon needs ε₁ near −3.5 and a small ε₂.", "The remaining notes are on the crystal's structure and ground state.", "Started from a learned potential's guess instead, DFT relaxes the crystal into another form, with space group Pbam and 25.76 Å³ per atom, which is 3 meV per atom lower."]}, "run_times": {"this_property": ["r²SCAN single point with independent-particle optics (16 atoms, 160 k-points, 80-point k-mesh for the optics, 221 bands, k·p interpolation between the k-points): 1.8 min on 16 vCPUs (Intel Xeon)."]}}